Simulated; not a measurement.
{"formula": "YTa7O19", "space_group": "P-6c2", "property": "elastic stiffness", "method": {"name": "r²SCAN, from the stresses under strains of about 1% with the atoms relaxed, at 0 K", "program": "dft", "known_error": "In our tests of r²SCAN on semiconductors and insulators without moments, the bulk modulus was typically 6% from the measured one (167 crystals), and the shear modulus 4%, mostly too high (57)."}, "notes": ["The constants are the independent ones, in Voigt's notation, with x along a and y in the plane of a and b.", "The first three moduli are a polycrystal's, as Hill's means of Reuss's and Voigt's bounds, and they give the sound speeds and the Debye temperature. The hydrostatic bulk modulus is a single crystal's, in the limit of zero pressure. The minimum conductivity is Cahill's estimate of what vibrations alone would carry in the same solid fully disordered, at high temperature, and isn't the crystal's.", "An elastically stable crystal can still have unstable vibrations.", "The values leave out spin–orbit coupling.", "The remaining notes are on the crystal's structure and ground state.", "In a wide-gap oxide of Ti, V, Nb, Ta, Mo or W, the gap in r²SCAN is typically 0 to 15% below the measured edge of absorption, by our tests.", "With spin–orbit coupling a gap in r²SCAN is usually too narrow, so it needn't be nearer the real one than the gap without."], "caution": "Some of these results are doubtful; see the notes after them.", "values": {"bulk_modulus_GPa": 201, "shear_modulus_GPa": 56.7, "young_modulus_GPa": 156, "poisson_ratio": 0.37, "elastically_stable": true, "elastic_constants_GPa": {"C11": 282, "C12": 234, "C13": 98.0, "C33": 389, "C44": 77.1}, "density_g_per_cm3": 8.29, "hydrostatic_bulk_modulus_GPa": 201, "bulk_modulus_bounds_GPa": [201, 202], "shear_modulus_bounds_GPa": [43.0, 70.5], "universal_anisotropy_index": 3.2, "bulk_over_shear_modulus": 3.55, "young_moduli_along_x_y_z_GPa": [86.7, 86.7, 351], "linear_compressibilities_along_x_y_z_per_TPa": [1.6, 1.6, 1.77], "longitudinal_sound_speed_km_per_s": 5.78, "transverse_sound_speed_km_per_s": 2.62, "mean_sound_speed_km_per_s": 2.95, "debye_temperature_K": 380, "minimum_lattice_thermal_conductivity_W_per_m_K": 1.1}, "structure": {"cell": {"a": 6.211, "c": 19.904}, "sites": [["Y", "2a", 0, 0, 0], ["Ta", "2c", "1/3", "2/3", 0], ["Ta", "12l", 0.0268, 0.3334, 0.1557], ["O", "4g", 0, 0, 0.1312], ["O", "4h", "1/3", "2/3", 0.1663], ["O", "6k", 0.0447, 0.29, 0.25], ["O", "12l", 0.0964, 0.378, 0.0559], ["O", "12l", 0.4205, 0.087, 0.6533]], "relaxed_in": "r²SCAN", "starting_structure": "a calculated one from the Materials Project"}, "ground_state": {"method": "r²SCAN", "program": "dft", "energy_above_hull_meV_per_atom": 0, "magnetic_order": "none"}, "notes_on_the_results": {"notes": ["The crystal is so anisotropic that its polycrystal's shear modulus, and what follows from that, is only a rough guide.", "The remaining notes are on the crystal's structure and ground state.", "The ground state's band edges weren't searched for again with spin–orbit coupling, so its gap with that may be too wide."]}, "run_times": {"this_property": ["r²SCAN relaxation in a fixed cell for the elastic constants, 5 runs (54 atoms, 50 k-points): from 1.8 min (2 steps) to 9.2 min (8 steps) on 16 vCPUs (AMD EPYC), summing to 30 min."]}}